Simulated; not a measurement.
{"formula": "La2Sc2Ge2H", "space_group": "I4/mmm", "property": "relaxed structure and formation energy", "method": {"name": "r²SCAN", "program": "dft", "known_error": "On alloys and other crystals with few anions or none in our tests, it missed measured formation enthalpies by 0.05 eV per atom and volumes by 1.5% on average. Its competing phases and elements may have used any of our builds. Put on one zero, their energies agreed within 0.13 meV per atom in nine of ten, but about one magnetic run in fifty ended in another state."}, "notes": ["A learned potential took the relaxation's first steps, and DFT finished it. No distortion of lower symmetry was looked for, except any that an order of spins or orbitals brings, so the crystal may be unstable against one.", "The hull is built from a list of measured and predicted phases of these elements, in the same method. Most of those were relaxed by a learned potential and then loosely by DFT, which in a few left the potential's cell as it was.", "In our tests the cohesive energies of 22 transition metals missed by 0.4 eV per atom on average, and a compound carries its elements' errors in proportion.", "The states at the Fermi level are averaged over about 0.1 eV.", "Our list of phases has no other structure of this formula, so none was compared.", "r²SCAN can give a metal moments that are too large, or that the real one lacks, and can choose the wrong order."], "values": {"formation_energy_eV_per_atom": -0.853, "energy_above_hull_meV_per_atom": 5, "cohesive_energy_eV_per_atom": 4.57, "band_gap_eV": 0.0, "states_at_fermi_level_per_eV_per_atom": 0.48, "unenhanced_sommerfeld_coefficient_mJ_per_K2_per_mol_of_atoms": 1.12, "density_g_per_cm3": 5.5, "volume_Å3_per_atom": 22.18, "magnetic_order": "ferromagnetic", "kind_of_order_is_decided_in_this_method": true, "net_moment_μB_per_formula_unit": 2.62, "dimensions_of_bonding": 3, "is_polar": false, "nearest_neighbours_Å": {"Sc–H": 2.18, "La–H": 2.9, "Sc–Ge": 2.92}, "neighbours": {"La": "1 H at 2.90 Å, 5 Ge (4 at 3.23 and 1 at 3.32 Å), 4 Sc at 3.63 Å and 4 La at 3.88 Å", "Sc": "2 H at 2.18 Å (180° apart), 4 Ge at 2.92 Å, 4 Sc at 3.09 Å and 4 La at 3.63 Å", "Ge": "4 Sc at 2.92 Å and 5 La (4 at 3.23 and 1 at 3.32 Å)", "H": "4 Sc at 2.18 Å and 2 La at 2.90 Å [HSc₄La₂ octahedron]"}, "shortest_distances_of_other_pairs_Å": {"Ge–Ge": 3.87}, "lowest_mixture_of_other_formulas": [{"formula": "LaScGe", "space_group": "I4/mmm", "share_of_atoms": 0.643, "formation_energy_eV_per_atom": -0.832, "structure_is_from": "the Materials Project"}, {"formula": "LaScGeH2", "space_group": "Cmcm", "share_of_atoms": 0.357, "formation_energy_eV_per_atom": -0.905, "structure_is_from": "Alexandria"}], "energy_above_that_mixture_meV_per_atom": 5}, "structure": {"cell": {"a": 4.364, "c": 16.306}, "sites": [["La", "4e", 0, 0, 0.1778], ["Sc", "4c", 0, 0.5, 0], ["Ge", "4e", 0, 0, 0.3814], ["H", "2a", 0, 0, 0]], "relaxed_in": "r²SCAN", "before_relaxation": {"source": "a calculated one from the Alexandria database", "space_group": "I4/mmm", "cell": {"a": 4.361, "c": 16.284}, "sites": [["La", "4e", 0, 0, 0.1777], ["Sc", "4c", 0, 0.5, 0], ["Ge", "4e", 0, 0, 0.3806], ["H", "2a", 0, 0, 0]]}}, "notes_on_the_results": {"notes": ["The formation energy is relative to double hcp La, hcp Sc (ferromagnetic in r²SCAN, unlike the real metal; the moments lower that metal by about 40 meV per Sc atom), diamond Ge and H₂ molecules."]}, "run_times": {"relaxation_and_ground_state": ["The learned potential PET-MAD, first guess at the structure, which DFT may not use (7 atoms): 11 s on 4 vCPUs (AMD EPYC).", "r²SCAN single point, 13 runs: from 6 s (7 atoms, 243 k-points, light settings) to 33 s (7 atoms, 576 k-points, spin-polarised) on 4 vCPUs (Intel Xeon), summing to 3.9 min.", "r²SCAN single point, 3 runs (14 atoms, spin-polarised, light settings): from 15 s to 27 s (both of those: 128 k-points) on 16 vCPUs (Intel Xeon), summing to 62 s.", "r²SCAN relaxation, 2 runs (7 atoms, 243 k-points, spin-polarised, 5 steps): 9 to 17 s each on 16 vCPUs (Intel Xeon).", "r²SCAN single point with band energies (7 atoms, 576 k-points, bands at 157 k-points, spin-polarised): 14 s on 16 vCPUs (Intel Xeon).", "Together these used 44 vCPU-minutes."]}}